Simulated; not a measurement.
{"formula": "AsS", "space_group": "C2/m", "property": "electric field gradients and quadrupole couplings", "method": {"name": "r²SCAN+rVV10", "program": "dft", "known_error": "In our tests on 74 crystals, 83 quadrupole couplings of various elements lay typically 10% from the measured ones, and within 25% four times in five, though small ones can be far off."}, "notes": ["The gradients are for atoms at rest. Vzz is the tensor's principal value of largest size. A coupling is the size of eQVzz/h, for the isotope's tabulated quadrupole moment Q (Stone, IAEA, INDC(NDS)-0833, 2021)."], "caution": "The crystal's structure or ground state is in some doubt; see the notes after the results.", "values": {"sites": {"As": {"Vzz_1e21_V_per_m2": -22.6, "asymmetry": 0.47, "Vzz_axis": "at 73° to its shortest bond (to S)", "isotope": "75As", "quadrupole_coupling_size_MHz": 170, "highest_NQR_line_MHz": 88.1}, "S": {"Vzz_1e21_V_per_m2": -20.5, "asymmetry": 0.37, "isotope": "33S", "quadrupole_coupling_size_MHz": 34.4, "highest_NQR_line_MHz": 17.6}}}, "structure": {"cell": {"a": 12.888, "b": 3.338, "c": 4.606, "beta": 100.95}, "sites": [["As", "4i", 0.0848, 0, 0.41], ["S", "4i", 0.3467, 0, 0.272]], "relaxed_in": "r²SCAN+rVV10", "starting_structure": "a calculated one from the Alexandria database"}, "ground_state": {"method": "r²SCAN+rVV10", "program": "dft", "energy_above_hull_meV_per_atom": 65, "magnetic_order": "none"}, "notes_on_the_results": {"notes": ["By Löwdin's projections, As's p orbital along the axis of Vzz holds 1.19 electrons, and the two across it 0.84 each on average. These counts move charge from anions to cations, so they compare only between sites with like neighbours, and to about 0.03 electron. In our tests such counts followed large changes of a gradient, but not always those of about 10%.", "The remaining notes are on the crystal's structure and ground state.", "The crystal lies 65 meV per atom above another structure of this formula, a measured one (COD 4102905) in space group P2_1/c, made of separate As₄S₄ molecules.", "In r²SCAN+rVV10, a gap as narrow as this crystal's is often half the real one, or less."]}, "run_times": {"this_property": ["r²SCAN+rVV10 single point with electric field gradients (4 atoms, 392 k-points): 10 s on 4 vCPUs (AMD EPYC).", "r²SCAN+rVV10 single point (4 atoms, 392 k-points): 13 s on 4 vCPUs (AMD EPYC).", "Together these used 92 vCPU-seconds."]}}